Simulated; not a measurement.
{"formula": "ZrS2", "space_group": "P-3m1", "property": "point defect", "of": {"defect": "F on S's site"}, "method": {"name": "HSE06 supercell at one k-point, with the atoms relaxed from where r²SCAN+rVV10 left them after a search in PBEsol, and corrected for its size, with r²SCAN+rVV10's changes of energy in a larger supercell of 108 atoms", "program": "VASP 6.6.1, with our DFT code for the band gap and the permittivities, and pydefect 0.10.1 for the correction", "known_error": "Twenty donors' levels were 0.13 eV from measured ones on average, but the eight deeper than 0.1 eV were 0.3 off and the worst 1.2; those tests had no larger supercell and no relaxation in the hybrid."}, "notes": ["Charges from +1 to −1 were calculated, in a supercell of 54 atoms whose images lie 11.0 Å apart. There, at one mean-value k-point, away from Γ, VASP relaxed seven defect structures with PBEsol, and then, with r²SCAN+rVV10, the best at each charge that the defect held. A relaxation stops, often at its first step in the second functional, once it is predicted to gain under 4 meV more in the first or 8 meV in the second, and that gain is counted. One that runs out of steps may have up to 50 meV left. The size correction (after Kumagai and Oba) uses a static permittivity of 6 to 43 by axis.", "A DX centre isn't ruled out, since the search has missed that deep state of charge −1 in other such donors. Only the nearest neighbours are listed, so longer bonds may be left out.", "A shallow level's depth isn't the hybrid's own, since the model takes its mass and permittivity from the study in r²SCAN.", "The remaining notes are on the crystal's structure and ground state.", "The gap in r²SCAN+rVV10 is typically 20 to 30% too narrow, by our tests."], "caution": "Some of these results are doubtful; see the notes after them.", "structure": {"cell": {"a": 3.674, "c": 5.862}, "sites": [["Zr", "1a", 0, 0, 0], ["S", "2d", "1/3", "2/3", 0.2461]], "relaxed_in": "r²SCAN+rVV10", "starting_structure": "a calculated one from the Materials Project"}, "values": {"host_band_gap_eV": 1.71, "stable_charges": [1, 0], "further_charges_may_be_stable": true, "transition_levels": [{"charges": "+1/0", "above_valence_band_eV": 1.69, "below_conduction_band_eV": 0.02, "kind": "shallow donor"}]}, "ground_state": {"method": "r²SCAN+rVV10", "program": "our DFT code", "energy_above_hull_meV_per_atom": 0, "magnetic_order": "none"}, "notes_on_the_results": {"notes": ["VASP then relaxed the perfect cell and two of the defect's structures in HSE06, on the same lattice but without dispersion forces. The perfect cell's atoms moved by up to 0.02 Å, which gained 0.06 eV, and the defect's structures were given the same moves beforehand. The valence-band top is the perfect cell's highest level, moved by r²SCAN's step from its k-point to the true top. The gap of 1.71 eV is HSE06's by our DFT code on r²SCAN's structure, plus the 0.04 eV by which relaxing widened it at the cell's k-point.", "With r²SCAN+rVV10, VASP also relaxed the states that are stable or nearly so in a larger supercell, of 108 atoms whose images lie 14.0 Å apart, and corrected them likewise. That changed their energies by −0.07 eV at +1. HSE06 wasn't run in that cell, and its energies at those charges are given the same changes.", "As the Fermi level rises through the gap, the defect's charge goes from +1 to 0. (+1/0) is shallow: no deeper state of its electron was found, and a hydrogen-like model with a calculated band mass of 0.68 free-electron masses binds it by roughly 0.019 eV. No negative state was found to be stable in the gap.", "Counting from the valence-band top, the study from r²SCAN+rVV10's energies, in HSE06's gap of 1.67 eV on r²SCAN's structure, has (+1/0) shallow, about 0.019 eV from the conduction-band bottom by a hydrogen-like model.", "At a charge of +1, it has 3 Zr at 2.33 to 2.36 Å, where S had 3 Zr at 2.56 Å, and lies 0.7 Å off the site.", "In HSE06 some of the charge is in a band at a charge of 0, so that state is left out.", "The defect's own relaxation in HSE06 gained 0.00 eV at +1.", "These further numbers aren't settled. A state at a charge of 0 isn't counted, since some of the charge is in a band. If it is counted, then by HSE06's own states, at +1 and 0, (+1/0) lies 0.01 eV below the conduction-band bottom. The energy of so spread an electron depends on the cell. At its one k-point, the perfect crystal's lowest empty level lies 0.25 eV above the conduction-band bottom, and the electron gains up to 0.11 eV by exchange with itself."]}, "run_times": {"this_property": ["Our DFT code, r²SCAN single point, 2 runs (3 atoms): 5 s (144 k-points) and 6 s (700 k-points) on 4 vCPUs (AMD EPYC).", "Our DFT code, r²SCAN single point with band energies, 3 runs (3 atoms): from 3 s (144 k-points, bands at 41 k-points) to 6 s (144 k-points, bands at 127 k-points) on 4 vCPUs (AMD EPYC), summing to 13 s.", "Our DFT code, HSE06 single point with band energies (3 atoms, 288 k-points, bands at 3 k-points): 21 s on 16 vCPUs (AMD EPYC).", "Our DFT code, r²SCAN DFPT Γ-point phonons, permittivity and Born charges with their ground state (3 atoms, 288 k-points, 288-point k-mesh for the density and further k-points of its own for the field's response): 17 s on 4 vCPUs (AMD EPYC).", "pydefect, finite-size charge corrections, 11 runs: 2 to 3 s each on 4 vCPUs, summing to 23 s.", "Its runs, timed or not, include those on the perfect crystal, and the semilocal search for the defect's structures."]}}